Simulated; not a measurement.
{"formula": "YScTe2", "space_group": "Imm2", "property": "relaxed structure and formation energy", "method": {"name": "r²SCAN+rVV10", "program": "dft", "known_error": "On compounds with a large volume per atom in our tests, it missed measured formation enthalpies by 0.06 eV per atom and volumes by 1.7% on average. Its competing phases and elements may have used any of our builds. Put on one zero, their energies agreed within 0.13 meV per atom in nine of ten, but about one magnetic run in fifty ended in another state."}, "notes": ["A learned potential took the relaxation's first steps, and DFT finished it. No distortion of lower symmetry was looked for, except any that an order of spins or orbitals brings, so the crystal may be unstable against one.", "The values with spin–orbit coupling rest on a further run, with no atom moved and the spins started along c. All the others leave it out.", "The hull is built from a list of measured and predicted phases of these elements, in the same method. Most of those were relaxed by a learned potential and then loosely by DFT, which in a few left the potential's cell as it was.", "In our tests the cohesive energies of 22 transition metals missed by 0.4 eV per atom on average, and a compound carries its elements' errors in proportion.", "The states at the Fermi level are averaged over about 0.1 eV.", "A label such as Te1 counts that element's sites, in the structure's order.", "The formation energy is relative to hcp Y (ferromagnetic in r²SCAN+rVV10, unlike the real metal; the moments lower that metal by about 40 meV per Y atom), hcp Sc (ferromagnetic in r²SCAN+rVV10, unlike the real metal; the moments lower that metal by about 40 meV per Sc atom) and trigonal Te.", "r²SCAN+rVV10 can give a metal moments that are too large, or that the real one lacks, and can choose the wrong order."], "caution": "Some of these results are doubtful; see the notes after them.", "values": {"formation_energy_eV_per_atom": -1.419, "energy_above_hull_meV_per_atom": 52, "cohesive_energy_eV_per_atom": 4.81, "band_gap_eV": 0.0, "states_at_fermi_level_per_eV_per_atom": 0.33, "unenhanced_sommerfeld_coefficient_mJ_per_K2_per_mol_of_atoms": 0.78, "density_g_per_cm3": 5.92, "volume_Å3_per_atom": 27.29, "magnetic_order": "ferromagnetic", "kind_of_order_is_decided_in_this_method": false, "net_moment_μB_per_formula_unit": 1.77, "formation_energy_with_spin_orbit_eV_per_atom": -1.41, "band_gap_with_spin_orbit_eV": 0.0, "states_at_fermi_level_with_spin_orbit_per_eV_per_atom": 0.34, "dimensions_of_bonding": 3, "is_polar": true, "nearest_neighbours_Å": {"Sc–Te": 2.99, "Y–Te": 3.08}, "neighbours": {"Y": "6 Te at 3.08 Å [YTe₆ trigonal prism]", "Sc": "6 Te (2 at 2.99 and 4 at 3.01 Å) [ScTe₆ trigonal prism]", "Te1": "2 Sc at 2.99 Å and 4 Y at 3.08 Å", "Te2": "4 Sc at 3.01 Å and 2 Y at 3.08 Å"}, "shortest_distances_of_other_pairs_Å": {"Y–Sc": 3.94, "Y–Y": 3.95, "Sc–Sc": 3.95}, "lowest_mixture_of_other_formulas": [{"formula": "ScTe", "space_group": "P6_3/mmc", "share_of_atoms": 0.5, "formation_energy_eV_per_atom": -1.363, "structure_is_from": "the Materials Project"}, {"formula": "YTe", "space_group": "P6_3/mmc", "share_of_atoms": 0.5, "formation_energy_eV_per_atom": -1.578, "structure_is_by_analogy": true}], "energy_above_that_mixture_meV_per_atom": 52}, "structure": {"cell": {"a": 3.947, "b": 4.001, "c": 13.825}, "sites": [["Y", "2a", 0, 0, 0], ["Sc", "2b", 0, 0.5, 0.2531], ["Te", "2a", 0, 0, 0.591], ["Te", "2b", 0, 0.5, 0.8304]], "relaxed_in": "r²SCAN+rVV10", "before_relaxation": {"source": "a calculated one from the Alexandria database", "space_group": "Imm2", "cell": {"a": 3.95, "b": 4.018, "c": 13.905}, "sites": [["Y", "2a", 0, 0, 0], ["Sc", "2b", 0, 0.5, 0.2536], ["Te", "2a", 0, 0, 0.5929], ["Te", "2b", 0, 0.5, 0.8314]]}}, "notes_on_the_results": {"notes": ["Through its 6 Te, Y shares faces with 2 Y, edges with 2 Y and 4 Sc, and corners with 4 Y (Y–Te–Y 132°) and 8 Sc. Through its 6 Te, Sc shares faces with 2 Sc, edges with 4 Y and 2 Sc, and corners with 8 Y and 4 Sc (Sc–Te–Sc 138°).", "Another structure of this formula, one from OQMD in space group P-3m1, lies 39 meV per atom below the crystal. That structure has a formation energy of −1.457 eV per atom and 27.3 Å³ per atom, and is listed with 4 atoms in its primitive cell. On its own mesh of k-points, that structure's gap is zero in r²SCAN+rVV10.", "The YTe in the mixture lies 35 meV per atom below a measured form, which is in space group Fm-3m (COD 9008769).", "The magnetic order is undecided, since the lowest states are too close to rank with confidence."]}, "run_times": {"relaxation_and_ground_state": ["The learned potential PET-MAD, first guess at the structure, which DFT may not use (4 atoms): 10 s on 4 vCPUs (AMD EPYC).", "r²SCAN+rVV10 single point, 7 runs (4 atoms): from 14 s (120 k-points, spin-polarised) to 36 s (480 k-points, spin-polarised, light settings) on 4 vCPUs (Intel Xeon), summing to 3.2 min.", "r²SCAN+rVV10 single point, 8 runs (8 atoms, spin-polarised): from 12 s (240 k-points, light settings) to 67 s (972 k-points) on 16 vCPUs (Intel Xeon), summing to 3.0 min.", "r²SCAN+rVV10 relaxation, 3 runs (spin-polarised): from 26 s (4 atoms, 336 k-points, 5 steps) to 77 s (4 atoms, 1,944 k-points, 4 steps) on 16 vCPUs (Intel Xeon), summing to 2.4 min.", "r²SCAN+rVV10 single point with band energies (4 atoms, 1,944 k-points, bands at 327 k-points, spin-polarised): 62 s on 16 vCPUs (Intel Xeon).", "r²SCAN+rVV10 single point with density of states (4 atoms, 1,728 k-points, spin-polarised): 24 s on 16 vCPUs (Intel Xeon).", "r²SCAN+rVV10+SOC single point with density of states (4 atoms, 1,728 k-points): 2.6 min on 16 vCPUs (Intel Xeon).", "Together these used 2.7 vCPU-hours."]}}